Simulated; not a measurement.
{"formula": "BaRuV2O8", "space_group": "C2/m", "property": "electric field gradients and quadrupole couplings", "method": {"name": "r²SCAN", "program": "dft", "known_error": "In our tests on 74 crystals, none a known magnet or with a U, 83 quadrupole couplings lay typically 10% from the measured ones, but small ones can be far off, and in four salts with nearly degenerate d orbitals Fe's Mössbauer splittings were mostly 1.6 to 3 times too large."}, "notes": ["The gradients are for atoms at rest. Vzz is the tensor's principal value of largest size. A coupling is the size of eQVzz/h, for the isotope's tabulated quadrupole moment Q (Stone, IAEA, INDC(NDS)-0833, 2021). A site's number counts its element's sites in the structure's order.", "The gradients are those of the magnetic state, whose order, uneven filling of the orbitals or slight distortion can give a site a gradient or an asymmetry that the structure's symmetry forbids. Where it makes a site's atoms differ, the largest is given. An NQR line leaves out the hyperfine field of that order, which would split it.", "The remaining notes are on the crystal's structure and ground state.", "r²SCAN can choose the wrong magnetic order, or give one to a crystal that really has none."], "caution": "Some of these results are doubtful; see the notes after them.", "structure": {"cell": {"a": 8.65, "b": 5.595, "c": 7.59, "beta": 93.69}, "sites": [["Ba", "2a", 0, 0, 0], ["Ru", "2c", 0, 0, 0.5], ["V", "4i", 0.3714, 0, 0.7048], ["O", "4i", 0.2252, 0, 0.5477], ["O", "4i", 0.3115, 0, 0.9077], ["O", "8j", -0.0152, 0.241, 0.6854]], "relaxed_in": "r²SCAN", "starting_structure": "a calculated one from the Open Quantum Materials Database"}, "values": {"sites": {"Ba": {"Vzz_1e21_V_per_m2": -14.9, "asymmetry": 0.2, "isotope": "137Ba", "quadrupole_coupling_size_MHz": 85.0, "highest_NQR_line_MHz": 42.8}, "Ru": {"Vzz_1e21_V_per_m2": 14.2, "asymmetry": 0.23, "isotope": "101Ru", "quadrupole_coupling_size_MHz": 158, "highest_NQR_line_MHz": 47.0}, "V": {"Vzz_1e21_V_per_m2": 1.3, "asymmetry": 0.18, "Vzz_axis": "at 48° to its shortest bond (to O)", "isotope": "51V", "quadrupole_coupling_size_MHz": 1.64, "highest_NQR_line_MHz": 0.35}, "O1": {"Vzz_1e21_V_per_m2": 4.89, "asymmetry": 0.36, "isotope": "17O", "quadrupole_coupling_size_MHz": 3.03, "highest_NQR_line_MHz": 0.886}, "O2": {"Vzz_1e21_V_per_m2": 0.67, "asymmetry": 0.92, "isotope": "17O", "quadrupole_coupling_size_MHz": 0.416, "highest_NQR_line_MHz": 0.111}, "O3": {"Vzz_1e21_V_per_m2": 5.82, "asymmetry": 0.06, "isotope": "17O", "quadrupole_coupling_size_MHz": 3.6, "highest_NQR_line_MHz": 1.08}}}, "ground_state": {"method": "r²SCAN", "program": "dft", "energy_above_hull_meV_per_atom": 26, "magnetic_order": "ferromagnetic", "kind_of_order_is_decided_in_this_method": false}, "notes_on_the_results": {"notes": ["By Löwdin's projections, V's d orbitals hold 3.29 electrons, and dxy + dx²−y² − (dxz + dyz)/2 − dz² is +0.02, with z along the axis of Vzz. These counts move charge from anions to cations, so they compare only between sites with like neighbours, and to about 0.03 electron. A positive imbalance makes Vzz more positive, but uneven p orbitals, which aren't counted, often outweigh it.", "Where the asymmetry is near 1, Vzz's sign and axis say little.", "The remaining notes are on the crystal's structure and ground state.", "A distortion to a lower symmetry strains the crystal by up to 0.6% and shifts atoms by up to 0.04 Å, which is averaged out in the structure that is given.", "Without a U, the gap in r²SCAN of a compound with moments on an open d shell can be several times too narrow.", "The ground state leaves out spin–orbit coupling, which is strong on Ru, and can change or remove the moments, and with them the order and any gap."]}, "run_times": {"this_property": ["r²SCAN single point with electric field gradients (24 atoms, 288 k-points, spin-polarised): 2.5 min on 16 vCPUs (Intel Xeon).", "r²SCAN single point (24 atoms, 288 k-points, spin-polarised): 10 min on 16 vCPUs (Intel Xeon).", "Together these used 3.3 vCPU-hours."]}}